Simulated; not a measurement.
{"formula": "NaLi2BeF6", "space_group": "C2/c", "property": "orbital make-up of the electronic states", "method": {"name": "r²SCAN, with Löwdin's projections of the states", "program": "our DFT code", "known_error": "In our tests on 61 crystals, our DFT code and VASP agreed within 0.05 eV on a centre and 1 point on a share nine times in ten, but another choice of orbitals often changes a share by 10 to 60% of itself, and typically moves a centre by 0.1 eV, or by 0.3 for an early metal's d and 0.7 for a metal's p."}, "notes": ["Our DFT code projects the states on free atoms' orbitals, made orthogonal by Löwdin's method, and our own script averages over energy, so counts and shares are approximate.", "A shell's centre is the mean energy of the middle 80% of its filled states, over all its element's atoms, and its marks are the means around their 10% and 90% points. Its count includes its share of the bonds, so a formally empty shell has one too.", "What a shell has below the lowest energy that is counted, as in the 2s bands of N, O and F, is left out, so its count can be short.", "Energies are from the valence-band top, and states are counted down to −12 eV. A shell may have gaps between its marks, so its centre is a mean and needn't be a level. Weight in a distant band can pull a mark far out, and the centre too.", "The shares of the highest filled and the lowest empty state are means over any states that are degenerate with them. Those within 0.3 eV can differ, since a flatter band nearby can outweigh that state.", "The rest of the states lies in shells that aren't named, such as most elements' outer s, or in no orbital, as between the atoms. Most metals' empty p shells aren't projected on, so their neighbours' counts and shares take in part of that weight.", "The remaining notes are on the crystal's structure and ground state.", "Where the moments lie on non-metals, the gap in r²SCAN can be far narrower than a hybrid functional's.", "r²SCAN can choose the wrong magnetic order, or give one to a crystal that really has none."], "caution": "The crystal's structure or ground state is in some doubt; see the notes after the results.", "structure": {"cell": {"a": 9.144, "b": 10.626, "c": 5.657, "beta": 117.67}, "sites": [["Na", "4e", 0, 0.1098, 0.25], ["Li", "8f", 0.1446, 0.4026, 0.1192], ["Be", "4e", 0, 0.8347, 0.25], ["F", "8f", 0.0829, 0.242, 1.0092], ["F", "8f", 0.1061, 0.4478, 0.4097], ["F", "8f", 0.1265, 0.077, 0.7168]], "relaxed_in": "r²SCAN", "starting_structure": "a calculated one from the Alexandria database"}, "values": {"filled_shells": {"F 2p": {"electrons_per_atom": 5.6, "centre_eV": -1.33, "lower_mark_eV": -2.9, "upper_mark_eV": -0.2}}, "shares_within_0.3_eV_of_the_valence_band_top_percent": {"F 2p": 99, "the rest": 1}, "shares_within_0.3_eV_of_the_conduction_band_bottom_percent": {"F 2p": 98, "the rest": 2}, "shares_of_the_highest_filled_state_percent": {"F 2p": 100}, "shares_of_the_lowest_empty_state_percent": {"F 2p": 99, "the rest": 1}, "other_spins_edge_below_the_valence_band_top_eV": 0.03, "other_spins_edge_above_the_conduction_band_bottom_eV": 6.03, "top_and_bottom_have_opposite_spins": false}, "ground_state": {"method": "r²SCAN", "program": "our DFT code", "energy_above_hull_meV_per_atom": 53, "magnetic_order": "ferromagnetic", "kind_of_order_is_decided_in_this_method": false}, "notes_on_the_results": {"notes": ["The remaining notes are on the crystal's structure and ground state.", "The magnetic order is undecided, since the lowest states are too close to rank with confidence."]}, "run_times": {"this_property": ["Our DFT code, r²SCAN single point with density of states (20 atoms, 80 k-points, 891-point k-mesh for the density of states, spin-polarised): 76 s on 16 vCPUs (Intel Xeon)."]}}